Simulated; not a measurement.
{"formula": "CsK3Cd2Pb2", "space_group": "Pm", "property": "orbital make-up of the electronic states", "method": {"name": "r²SCAN, with Löwdin's projections of the states", "program": "our DFT code", "known_error": "In our tests on 61 crystals, our DFT code and VASP agreed within 0.05 eV on a centre and 1 point on a share nine times in ten, but another choice of orbitals often changes a share by 10 to 60% of itself, and typically moves a centre by 0.1 eV, or by 0.3 for an early metal's d and 0.7 for a metal's p."}, "notes": ["Our DFT code projects the states on free atoms' orbitals, made orthogonal by Löwdin's method, and our own script averages over energy, so counts and shares are approximate.", "A shell's centre is the mean energy of the middle 80% of its filled states, over all its element's atoms, and its marks are the means around their 10% and 90% points. Its count includes its share of the bonds, so a formally empty shell has one too.", "In our tests against measurement (in arXiv:1505.05245 and arXiv:2007.11150), r²SCAN put the d states of Zn and Cd 1.6 to 3.2 eV too high.", "Energies are from the valence-band top, and states are counted down to −17 eV. A shell may have gaps between its marks, so its centre is a mean and needn't be a level. Weight in a distant band can pull a mark far out, and the centre too.", "The shares of the highest filled and the lowest empty state are means over any states that are degenerate with them. Those within 0.3 eV can differ, since a flatter band nearby can outweigh that state.", "The empty d shell of Cs isn't projected on, so the other atoms' shares take in part of that weight.", "These states are calculated without spin–orbit coupling, which would split Cs 5p and Pb 6p.", "The remaining notes are on the crystal's structure and ground state.", "Without spin–orbit coupling, the gap in r²SCAN of a compound of Pb, Bi or Po can be far wider than the real one, as it is in PbTe and Bi₂Te₃."], "caution": "Some of these results are doubtful; see the notes after them.", "values": {"filled_shells": {"Cs 5p": {"electrons_per_atom": 6.0, "centre_eV": -9.99, "lower_mark_eV": -10.0, "upper_mark_eV": -9.7}, "K 3p": {"electrons_per_atom": 6.0, "centre_eV": -15.46, "lower_mark_eV": -15.6, "upper_mark_eV": -15.3}, "Cd 4d": {"electrons_per_atom": 10.0, "centre_eV": -8.89, "lower_mark_eV": -9.3, "upper_mark_eV": -8.6}, "Pb 6s": {"electrons_per_atom": 1.8, "centre_eV": -7.97, "lower_mark_eV": -9.5, "upper_mark_eV": -5.4}, "Pb 6p": {"electrons_per_atom": 3.9, "centre_eV": -0.97, "lower_mark_eV": -3.2, "upper_mark_eV": -0.2}}, "shares_within_0.3_eV_of_the_valence_band_top_percent": {"Pb 6p": 82, "Cd 4d": 1, "the rest": 18}, "shares_within_0.3_eV_of_the_conduction_band_bottom_percent": {"Pb 6p": 18, "Pb 6s": 1, "the rest": 81}, "shares_of_the_highest_filled_state_percent": {"Pb 6p": 84, "Cd 4d": 1, "the rest": 15}, "shares_of_the_lowest_empty_state_percent": {"Pb 6p": 22, "Pb 6s": 4, "the rest": 74}}, "structure": {"cell": {"a": 6.97, "b": 6.638, "c": 7.392, "beta": 104.98}, "sites": [["Cs", "1a", 0, 0, 0], ["K", "1a", 0.3483, 0, 0.6634], ["K", "1b", 0.0765, 0.5, 0.358], ["K", "1b", 0.7209, 0.5, 0.6897], ["Cd", "2c", 0.5445, 0.2509, 0.1781], ["Pb", "1a", 0.7863, 0, 0.4598], ["Pb", "1b", 0.2855, 0.5, 0.9077]], "relaxed_in": "r²SCAN", "starting_structure": "a calculated one from the Open Quantum Materials Database"}, "ground_state": {"method": "r²SCAN", "program": "our DFT code", "energy_above_hull_meV_per_atom": 12, "magnetic_order": "none"}, "notes_on_the_results": {"notes": ["The highest energy at which Cs 5p holds most of the states is −9.91 eV, and the next band begins 0.20 eV above that. The highest energy at which K 3p holds most of the states is −15.31 eV, and the next band begins 5.20 eV above that.", "The rest of the states lies in shells that aren't named, such as most elements' outer s, or in no orbital, as between the atoms. At the conduction-band bottom it is so large that the named shells are a poor description. Most metals' empty p shells aren't projected on, so their neighbours' counts and shares take in part of that weight."]}, "run_times": {"this_property": ["Our DFT code, r²SCAN single point with density of states (8 atoms, 100 k-points, 648-point k-mesh for the density of states): 59 s on 16 vCPUs (Intel Xeon)."]}}